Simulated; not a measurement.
{"formula": "TlMn(SeO4)2", "space_group": "C2/m", "property": "Bader charges", "method": {"name": "r²SCAN, with Bader's analysis of the density", "program": "our DFT code", "known_error": "In our tests on over 100 crystals, our DFT code's and VASP's mean charges of an element differed by 0.01 e in the median, and by about 0.3 e at most, in perchlorates, where our DFT code's match a calculation with all the electrons."}, "notes": ["A Bader charge is not an oxidation state: in a salt it's usually smaller, and in an alloy it also counts how the atoms share the space.", "Our own script averages the atoms' charges, and gives any maximum of the density on a bond between two like atoms of a non-metal or metalloid to those atoms.", "The values leave out spin–orbit coupling.", "The remaining notes are on the crystal's structure and ground state.", "r²SCAN can choose the wrong magnetic order, or give one to a crystal that really has none."], "caution": "The crystal's structure or ground state is in some doubt; see the notes after the results.", "structure": {"cell": {"a": 8.752, "b": 5.339, "c": 8.173, "beta": 92.56}, "sites": [["Tl", "2a", 0, 0, 0], ["Mn", "2c", 0, 0, 0.5], ["Se", "4i", 0.3706, 0, 0.6877], ["O", "4i", 0.2408, 0, 0.5396], ["O", "4i", 0.3135, 0, 0.8733], ["O", "8j", 0.0141, 0.2497, 0.3292]], "relaxed_in": "r²SCAN", "starting_structure": "a calculated one from the Alexandria database"}, "values": {"mean_charges_e": {"Tl": 0.89, "Mn": 1.93, "Se": 2.96, "O": -1.09}, "mean_basin_volumes_Å3": {"Tl": 31.0, "Mn": 7.7, "Se": 8.6, "O": 15.9}}, "ground_state": {"method": "r²SCAN", "program": "our DFT code", "energy_above_hull_meV_per_atom": 68, "magnetic_order": "antiferromagnetic"}, "notes_on_the_results": {"notes": ["The basins leave out 4% of the cell, where the density is under 0.001 electrons per bohr³.", "The remaining notes are on the crystal's structure and ground state.", "Without a U, the gap in r²SCAN of a compound with moments on an open d shell can be several times too narrow."]}, "run_times": {"this_property": ["Our DFT code, r²SCAN single point with Bader charges (24 atoms, 120 k-points, spin-polarised): 58 s on 16 vCPUs (Intel Xeon)."]}}